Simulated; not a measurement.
{"formula": "HoAl3(BO3)4", "space_group": "R32", "property": "surface energy and band edges", "of": {"face": "(1 1 -2 3)", "terminations": ["3 O, with B at 0.34 Å beneath it as cut", "O, with 2 O at 0.15 Å, O at 0.26 Å and Ho at 0.34 Å beneath it as cut"]}, "method": {"name": "r²SCAN on a slab, with HSE06 for the band edges that are marked so", "program": "our DFT code", "known_error": "In our tests on ten faces, ionisation energies were on average 0.4 eV off in HSE06 and 0.8 in r²SCAN, and up to 1.1 and 1.7 too low (MgO), and seven faces' affinities 0.3 and 0.4 eV off on average, and up to 0.9 and 1.2; the surface energy is untested."}, "notes": ["The band edges are the crystal's own, and leave out the face's states in the gap, which either side may hold.", "The cut breaks 10.7 Al–O (1.86 to 1.93 Å) and 3.6 Ho–O (2.31 Å) bonds per nm², for the two new faces together.", "The slab's two sides differ, so its energy and stress are their means, and any pair of numbers is in the order of the terminations.", "The band edges leave out the 4f levels of Ho, which may really lie in the gap and set the ionisation energy or the affinity.", "The slab is bare and stoichiometric. A learned potential (PET-OMat) chose its cut and starting positions, from which r²SCAN relaxed it, with its middle held. A reconstruction may have been missed.", "The remaining notes are on the crystal's structure and ground state.", "Ho is calculated as trivalent, with its 4f electrons held in the core, so their moment and levels are left out. Its PAW file is pslibrary's, regenerated with an added f projector that was set by agreement with VASP.", "The gap in r²SCAN is usually too narrow, but the 4f levels that are left out, above all Pr's and Tb's, can really lie inside a wide gap, and make the real one narrower still."], "caution": "Some of these results are doubtful; see the notes after them.", "values": {"mean_surface_energy_J_per_m2": 1.3, "ionisation_energy_eV": [7.63, 7.71], "electron_affinity_eV": [1.33, 1.41], "ionisation_energy_hse06_eV": [8.5, 8.59], "electron_affinity_hse06_eV": [0.97, 1.06], "filled_surface_states_above_valence_top_eV": 1.27, "empty_surface_states_below_conduction_bottom_eV": 0.93, "mean_tensile_surface_stress_averaged_over_directions_N_per_m": 1.7, "outer_atoms_move_out_from_slab_middle_A": [{"O": {"least": -0.11, "greatest": -0.01}}, {"O": 0.14}]}, "structure": {"cell": {"a": 9.276, "c": 7.208}, "sites": [["Ho", "3a", 0, 0, 0], ["Al", "9d", 0.5556, 0, 0], ["B", "3b", 0, 0, 0.5], ["B", "9e", 0.4433, 0, 0.5], ["O", "9e", 0.5916, 0, 0.5], ["O", "9e", 0.8512, 0, 0.5], ["O", "18f", 0.033, 0.2164, 0.1872]], "relaxed_in": "r²SCAN", "starting_structure": "a measured one from the Crystallography Open Database", "slab": {"atoms": 160, "thickness_A": 17.1, "surface_cell": {"a": 5.87, "b": 14.37, "gamma": 84.2}}}, "ground_state": {"method": "r²SCAN", "program": "our DFT code", "energy_above_hull_meV_per_atom": 0, "magnetic_order_without_4f_moments": "none"}, "notes_on_the_results": {"notes": ["The gap is wider than any in our tests, so the band edges may be off by more than in those.", "Another cut of this face gives 1.25 J/m², as the mean of its two sides."]}, "run_times": {"this_property": ["The learned potential PET-OMat, first guess at the structure, which DFT may not use (20 atoms): 14 s on 4 vCPUs (AMD EPYC).", "The learned potential PET-OMat, screening and relaxations of candidate slabs, 4 runs: from 1.9 min (at most 128 atoms, 1 face) to 9.0 min (at most 128 atoms, 12 faces) on 16 vCPUs, summing to 23 min.", "Our DFT code, r²SCAN single point, 16 runs (cell with vacuum): from 10 s (40 atoms, 9 k-points) to 96 s (160 atoms, 8 k-points) on 16 vCPUs (AMD EPYC), summing to 11 min.", "Our DFT code, r²SCAN single point, 3 runs (20 atoms): from 10 s (80 k-points) to 17 s (96 k-points) on 4 vCPUs (AMD EPYC), summing to 43 s.", "Our DFT code, r²SCAN relaxation in a fixed cell, 8 runs (cell with vacuum): from 18 s (40 atoms, 9 k-points, 6 steps) to 1.9 min (160 atoms, 6 k-points, 7 steps) on 16 vCPUs (AMD EPYC), summing to 7.0 min.", "Our DFT code, r²SCAN single point with band energies, 4 runs (cell with vacuum): from 58 s (60 atoms, 16 k-points, bands at 38 k-points) to 3.5 min (160 atoms, 8 k-points, bands at 22 k-points) on 16 vCPUs (AMD EPYC), summing to 9.9 min.", "Our DFT code, r²SCAN single point with band energies, 2 runs (20 atoms, bands at 1 k-point): 6 s (28 k-points) and 7 s (54 k-points) on 4 vCPUs (AMD EPYC).", "Our DFT code, HSE06 single point with band energies (20 atoms, 28 k-points, bands at 4 k-points): 51 s on 16 vCPUs (AMD EPYC).", "Our DFT code, HSE06 single point, 4 runs (cell with vacuum): from 6.3 min (40 atoms, 9 k-points) to 21 min (80 atoms, 6 k-points) on 16 vCPUs (AMD EPYC), summing to 62 min.", "Together these used 30 vCPU-hours.", "These runs were for 4 cuts of its faces together."]}}